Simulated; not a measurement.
{"material": "Cu₃Au(111) on Si-ended Mo₅Si₃(110) (W₅Si₃ structure)", "family": "metal films on silicides and a germanide", "design": {"metal": "Cu3Au(111)", "substrate": "Mo5Si3(110):Si"}, "interface": "Cu₃Au(111) on Si-ended Mo₅Si₃(110) (W₅Si₃ structure)", "metal_structure": "L1₂", "model": "A clean film on a clean face, at 0 K. It is strained to a common cell with at least six of its atoms to a layer, and never to a smaller one or a multiple of that, even where the two lattices match, so it usually meets the face at many different sites. The work of adhesion is the work to part them, or twice the metal's surface energy if that is less. The contact angle follows from it by the Young–Dupré equation.", "method": "r²SCAN+rVV10 with PAW at 450 eV, in the DFT code. The learned potential PET-MAD searched for the face's reconstruction and the film's placing, and DFT relaxed the lowest that it found, with the ceramic's lower half held and the film's outer layers rigid. There is no dipole correction. Each material's crystal and surface energy, and an insulator's band edges, were calculated once beforehand, and aren't among this design's timed runs.", "check_against_measurements": {"summary": "No measurement of wetting was found for these crystals, so the values are unchecked. On insulating oxides and halides, the same method's changes were 0.73 J/m² off, against 0.84 for predicting none.", "properties": {}}, "known_limit": "The work to part is the strained film's, while the metal's surface energy is the unstrained one. The contact angle, the cap on the work of adhesion and any interface energy therefore mix the two, and may be biased where the strain changes the film's area by over 5%, as it does in this cell. The size of that bias wasn't calculated.", "warnings": ["This face's ending names its highest atoms, or an ionic crystal's highest cation, which needn't make up its whole outer plane.", "To fit the cell, the film is strained by over 7% in one direction, far more than a thick film would hold. The work to part is that strained film's, while the metal's surface energy, which sets the contact angle and caps the work of adhesion, is the unstrained one.", "The film is perfectly ordered, and none of its elements is let gather at a face. Its contact angle is only formal."], "work_of_adhesion_J_per_m2": 2.74, "work_to_part_J_per_m2": 2.74, "work_to_part_before_sides_relax_J_per_m2": 3.17, "work_to_part_by_PET_MAD_J_per_m2": 2.16, "given_back_as_sides_relax_J_per_m2": {"film": 0.39, "ceramic": 0.03}, "contact_angle_degrees": 47, "metal_surface_energy_J_per_m2": 1.63, "ceramic_surface_energy_mean_of_both_faces_J_per_m2": 2.82, "first_layer_above_highest_ceramic_atom_angstrom": 1.63, "first_layer_to_nearest_ceramic_atom": {"Au–Mo": {"least_angstrom": 3.02, "mean_angstrom": 3.28, "film_atoms": 6, "film_atoms_near_the_least": 4, "near_means_within_angstrom": 0.35}, "Au–Si": {"least_angstrom": 2.46, "mean_angstrom": 2.58, "film_atoms": 6, "film_atoms_near_the_least": 5, "near_means_within_angstrom": 0.35}, "Cu–Mo": {"least_angstrom": 2.67, "mean_angstrom": 3.1, "film_atoms": 18, "film_atoms_near_the_least": 12, "near_means_within_angstrom": 0.35}, "Cu–Si": {"least_angstrom": 2.29, "mean_angstrom": 2.4, "film_atoms": 18, "film_atoms_near_the_least": 18, "near_means_within_angstrom": 0.35}}, "in_the_top_angstrom_of_a_cell_of_the_bare_face": "3 Si", "area_angstrom2": 133.0, "film_principal_strains": [-0.0029, -0.0707], "angle_as_laid_between_film_shortest_in_plane_bond_and_face_shortest_repeat_degrees": 0.0, "k_mesh": [5, 1, 1], "crystals": ["Mo₅Si₃ is indexed in I4/mcm, with a = 9.626 Å, c = 4.884 Å, as DFT relaxed it. It started from the Crystallography Open Database's entry 1537674, which PET-MAD relaxed first.", "Cu₃Au is indexed in Pm-3m, with a = 3.716 Å, as DFT relaxed it. It started from the Crystallography Open Database's entry 9013496, which PET-MAD relaxed first."], "structure_relaxed_by_PET_MAD": {"cell_angstrom": [[1.649, 4.597, 0.0], [-25.628, 9.194, 0.0], [0.0, 0.0, 32.072]], "elements": ["Mo", "Mo", "Mo", "Mo", "Mo", "Mo", "Mo", "Mo", "Si", "Si", "Si", "Si", "Mo", "Mo", "Mo", "Mo", "Mo", "Mo", "Mo", "Mo", "Mo", "Mo", "Mo", "Mo", "Mo", "Mo", "Mo", "Mo", "Si", "Si", "Si", "Si", "Si", "Si", "Si", "Si", "Mo", "Mo", "Mo", "Mo", "Mo", "Mo", "Mo", "Mo", "Si", "Si", "Si", "Si", "Mo", "Mo", "Mo", "Mo", "Mo", "Mo", "Mo", "Mo", "Si", "Si", "Si", "Si", "Si", "Si", "Si", "Si", "Mo", "Mo", "Mo", "Mo", "Mo", "Mo", "Mo", "Mo", "Si", "Si", "Si", "Si", "Mo", "Mo", "Mo", "Mo", "Mo", "Mo", "Mo", "Mo", "Mo", "Mo", "Mo", "Mo", "Mo", "Mo", "Mo", "Mo", "Si", "Si", "Si", "Si", "Si", "Si", "Si", "Si", "Mo", "Mo", "Mo", "Mo", "Mo", "Mo", "Mo", "Mo", "Si", "Si", "Si", "Si", "Mo", "Mo", "Mo", "Mo", "Mo", "Mo", "Mo", "Mo", "Si", "Si", "Si", "Si", "Si", "Si", "Si", "Si", "Cu", "Cu", "Cu", "Cu", "Cu", "Cu", "Cu", "Cu", "Cu", "Cu", "Cu", "Cu", "Cu", "Cu", "Cu", "Cu", "Cu", "Cu", "Au", "Au", "Au", "Au", "Au", "Au", "Cu", "Cu", "Cu", "Cu", "Cu", "Cu", "Cu", "Cu", "Cu", "Cu", "Cu", "Cu", "Cu", "Cu", "Cu", "Cu", "Cu", "Cu", "Au", "Au", "Au", "Au", "Au", "Au", "Cu", "Cu", "Cu", "Cu", "Cu", "Cu", "Cu", "Cu", "Cu", "Cu", "Cu", "Cu", "Cu", "Cu", "Cu", "Cu", "Cu", "Cu", "Au", "Au", "Au", "Au", "Au", "Au", "Cu", "Cu", "Cu", "Cu", "Cu", "Cu", "Cu", "Cu", "Cu", "Cu", "Cu", "Cu", "Cu", "Cu", "Cu", "Cu", "Cu", "Cu", "Au", "Au", "Au", "Au", "Au", "Au"], "positions_angstrom": [[-1.212, 3.029, 5.73], [-6.794, 7.626, 5.73], [-14.026, 7.626, 5.73], [-19.608, 12.222, 5.73], [-3.547, 3.866, 5.73], [-9.129, 8.463, 5.73], [-16.36, 8.463, 5.73], [-21.943, 13.059, 5.73], [-1.554, 5.746, 5.5], [-8.786, 5.746, 5.5], [-14.368, 10.342, 5.5], [-21.6, 10.342, 5.5], [-5.452, 1.956, 6.611], [-11.035, 6.553, 6.611], [-18.266, 6.553, 6.611], [-23.848, 11.149, 6.611], [0.694, 4.938, 6.611], [-6.537, 4.938, 6.611], [-12.12, 9.535, 6.611], [-19.351, 9.535, 6.611], [-2.796, 2.285, 7.953], [-8.378, 6.882, 7.953], [-15.61, 6.882, 7.953], [-21.192, 11.478, 7.953], [-1.962, 4.61, 7.953], [-9.193, 4.61, 7.953], [-14.776, 9.206, 7.953], [-22.007, 9.206, 7.953], [-0.226, 2.675, 7.956], [-5.808, 7.272, 7.956], [-13.04, 7.272, 7.956], [-18.622, 11.868, 7.956], [-4.532, 4.22, 7.956], [-10.115, 8.817, 7.956], [-17.346, 8.817, 7.956], [-22.928, 13.413, 7.956], [-0.942, 0.338, 9.276], [-6.524, 4.935, 9.276], [-13.756, 4.935, 9.276], [-19.338, 9.532, 9.276], [-3.816, 6.557, 9.277], [-11.048, 6.557, 9.277], [-16.63, 11.154, 9.277], [-23.861, 11.154, 9.277], [-3.203, 1.149, 10.231], [-8.786, 5.746, 10.231], [-16.017, 5.746, 10.231], [-21.6, 10.343, 10.231], [-3.667, 3.909, 10.335], [-9.249, 8.506, 10.335], [-16.481, 8.506, 10.335], [-22.063, 13.103, 10.335], [-1.091, 2.986, 10.335], [-8.322, 2.986, 10.335], [-13.905, 7.582, 10.335], [-21.136, 7.582, 10.335], [0.412, 1.149, 11.35], [-5.17, 5.746, 11.35], [-12.402, 5.746, 11.35], [-17.984, 10.343, 11.35], [1.237, 3.448, 11.35], [-5.995, 3.448, 11.35], [-11.577, 8.044, 11.35], [-18.808, 8.044, 11.35], [-1.928, 0.691, 12.367], [-7.514, 5.285, 12.373], [-14.741, 5.292, 12.361], [-20.328, 9.882, 12.368], [-4.477, 1.606, 12.368], [-10.054, 6.196, 12.367], [-17.29, 6.205, 12.362], [-22.871, 10.791, 12.364], [-2.383, 3.438, 12.468], [-9.607, 3.442, 12.476], [-15.194, 8.043, 12.462], [-22.426, 8.035, 12.47], [-4.641, 4.257, 13.405], [-11.865, 4.253, 13.392], [-17.455, 8.857, 13.398], [-24.682, 8.848, 13.396], [-0.116, 2.632, 13.4], [-7.348, 2.632, 13.403], [-12.926, 7.232, 13.392], [-20.164, 7.228, 13.398], [-1.966, 4.592, 14.775], [-9.2, 4.577, 14.811], [-14.779, 9.198, 14.767], [-22.007, 9.17, 14.793], [-2.786, 2.302, 14.795], [-8.371, 6.888, 14.795], [-15.601, 6.912, 14.78], [-21.183, 11.483, 14.791], [-1.042, 0.369, 14.772], [-6.633, 4.962, 14.784], [-13.849, 4.979, 14.754], [-19.444, 9.552, 14.775], [-5.362, 1.92, 14.78], [-10.941, 6.501, 14.771], [-18.177, 6.533, 14.763], [-23.751, 11.1, 14.764], [-0.139, 2.639, 16.111], [-7.402, 2.643, 16.126], [-12.953, 7.267, 16.101], [-20.212, 7.216, 16.135], [-4.61, 4.246, 16.12], [-10.183, 8.808, 16.108], [-17.415, 8.872, 16.118], [-22.988, 13.414, 16.102], [-2.34, 3.51, 17.161], [-9.629, 3.419, 17.253], [-15.17, 8.107, 17.169], [-22.431, 8.007, 17.22], [-4.455, 1.64, 17.179], [-10.05, 6.192, 17.179], [-17.275, 6.243, 17.14], [-22.859, 10.729, 17.16], [-1.915, 0.702, 17.171], [-7.534, 5.28, 17.199], [-14.731, 5.331, 17.132], [-20.35, 9.866, 17.185], [1.287, 3.396, 18.084], [-6.019, 3.435, 18.134], [-11.595, 8.041, 18.15], [-18.828, 8.044, 18.07], [0.434, 1.105, 18.102], [-5.168, 5.73, 18.109], [-12.38, 5.716, 18.048], [-17.969, 10.326, 18.19], [-17.86, 13.956, 19.871], [-40.342, 18.699, 19.236], [-26.742, 16.46, 19.29], [-23.088, 13.08, 20.039], [-35.09, 19.995, 19.936], [-31.625, 16.198, 19.906], [-20.464, 13.591, 19.413], [-42.573, 18.443, 20.147], [-29.066, 16.197, 20.024], [-25.673, 12.49, 19.965], [-37.712, 19.223, 19.863], [-34.108, 15.887, 19.403], [-18.84, 11.742, 20.054], [-39.439, 20.941, 19.278], [-27.438, 14.115, 19.343], [-22.224, 15.38, 19.969], [-35.839, 17.654, 20.055], [-30.778, 18.532, 19.972], [-21.309, 11.286, 19.658], [-41.859, 20.784, 20.08], [-29.823, 13.895, 20.159], [-24.996, 14.846, 20.124], [-38.746, 17.025, 20.207], [-33.297, 18.194, 19.702], [-20.268, 11.911, 22.141], [-40.812, 21.815, 22.286], [-28.816, 14.958, 22.29], [-23.7, 15.751, 22.219], [-37.366, 18.0, 22.241], [-32.236, 18.812, 22.14], [-22.738, 11.56, 22.139], [-17.69, 12.324, 22.226], [-31.359, 14.631, 22.222], [-26.252, 15.342, 22.301], [-39.915, 17.633, 22.346], [-34.73, 18.42, 22.152], [-19.409, 14.192, 21.886], [-41.605, 19.527, 22.295], [-27.975, 17.233, 22.312], [-24.53, 13.442, 22.28], [-36.511, 20.26, 22.266], [-33.072, 16.517, 21.936], [-21.918, 13.867, 22.176], [-18.529, 10.026, 22.203], [-30.518, 16.919, 22.182], [-27.128, 13.063, 21.964], [-39.099, 19.934, 21.925], [-35.581, 16.126, 22.174], [-20.804, 14.694, 24.426], [-42.985, 20.057, 24.426], [-29.346, 17.759, 24.426], [-25.9, 13.928, 24.426], [-37.889, 20.824, 24.426], [-34.442, 16.993, 24.426], [-19.905, 10.481, 24.426], [-40.437, 20.44, 24.426], [-28.447, 13.545, 24.426], [-23.352, 14.312, 24.426], [-36.99, 16.61, 24.426], [-31.894, 17.376, 24.426], [-21.628, 12.396, 24.426], [-42.16, 22.356, 24.426], [-30.171, 15.461, 24.426], [-25.075, 16.227, 24.426], [-38.713, 18.525, 24.426], [-33.618, 19.291, 24.426], [-19.08, 12.779, 24.426], [-41.261, 18.142, 24.426], [-27.623, 15.844, 24.426], [-24.176, 12.013, 24.426], [-36.165, 18.908, 24.426], [-32.719, 15.078, 24.426], [-17.956, 13.673, 26.572], [-40.137, 19.036, 26.572], [-26.499, 16.738, 26.572], [-23.052, 12.907, 26.572], [-35.041, 19.802, 26.572], [-31.594, 15.971, 26.572], [-20.504, 13.29, 26.572], [-42.685, 18.653, 26.572], [-29.047, 16.355, 26.572], [-25.6, 12.524, 26.572], [-37.589, 19.419, 26.572], [-34.142, 15.588, 26.572], [-18.781, 11.375, 26.572], [-39.313, 21.334, 26.572], [-27.323, 14.439, 26.572], [-22.227, 15.205, 26.572], [-35.866, 17.504, 26.572], [-30.77, 18.27, 26.572], [-21.328, 10.992, 26.572], [-41.86, 20.951, 26.572], [-29.871, 14.056, 26.572], [-24.775, 14.822, 26.572], [-38.414, 17.121, 26.572], [-33.318, 17.887, 26.572]]}, "structure_relaxed_by_DFT": {"cell_angstrom": [[1.649, 4.597, 0.0], [-25.628, 9.194, 0.0], [0.0, 0.0, 32.072]], "elements": ["Mo", "Mo", "Mo", "Mo", "Mo", "Mo", "Mo", "Mo", "Si", "Si", "Si", "Si", "Mo", "Mo", "Mo", "Mo", "Mo", "Mo", "Mo", "Mo", "Mo", "Mo", "Mo", "Mo", "Mo", "Mo", "Mo", "Mo", "Si", "Si", "Si", "Si", "Si", "Si", "Si", "Si", "Mo", "Mo", "Mo", "Mo", "Mo", "Mo", "Mo", "Mo", "Si", "Si", "Si", "Si", "Mo", "Mo", "Mo", "Mo", "Mo", "Mo", "Mo", "Mo", "Si", "Si", "Si", "Si", "Si", "Si", "Si", "Si", "Mo", "Mo", "Mo", "Mo", "Mo", "Mo", "Mo", "Mo", "Si", "Si", "Si", "Si", "Mo", "Mo", "Mo", "Mo", "Mo", "Mo", "Mo", "Mo", "Mo", "Mo", "Mo", "Mo", "Mo", "Mo", "Mo", "Mo", "Si", "Si", "Si", "Si", "Si", "Si", "Si", "Si", "Mo", "Mo", "Mo", "Mo", "Mo", "Mo", "Mo", "Mo", "Si", "Si", "Si", "Si", "Mo", "Mo", "Mo", "Mo", "Mo", "Mo", "Mo", "Mo", "Si", "Si", "Si", "Si", "Si", "Si", "Si", "Si", "Cu", "Cu", "Cu", "Cu", "Cu", "Cu", "Cu", "Cu", "Cu", "Cu", "Cu", "Cu", "Cu", "Cu", "Cu", "Cu", "Cu", "Cu", "Au", "Au", "Au", "Au", "Au", "Au", "Cu", "Cu", "Cu", "Cu", "Cu", "Cu", "Cu", "Cu", "Cu", "Cu", "Cu", "Cu", "Cu", "Cu", "Cu", "Cu", "Cu", "Cu", "Au", "Au", "Au", "Au", "Au", "Au", "Cu", "Cu", "Cu", "Cu", "Cu", "Cu", "Cu", "Cu", "Cu", "Cu", "Cu", "Cu", "Cu", "Cu", "Cu", "Cu", "Cu", "Cu", "Au", "Au", "Au", "Au", "Au", "Au", "Cu", "Cu", "Cu", "Cu", "Cu", "Cu", "Cu", "Cu", "Cu", "Cu", "Cu", "Cu", "Cu", "Cu", "Cu", "Cu", "Cu", "Cu", "Au", "Au", "Au", "Au", "Au", "Au"], "positions_angstrom": [[-1.212, 3.029, 5.73], [-6.794, 7.626, 5.73], [-14.026, 7.626, 5.73], [-19.608, 12.222, 5.73], [-3.547, 3.866, 5.73], [-9.129, 8.463, 5.73], [-16.36, 8.463, 5.73], [-21.943, 13.059, 5.73], [-1.554, 5.746, 5.5], [-8.786, 5.746, 5.5], [-14.368, 10.342, 5.5], [-21.6, 10.342, 5.5], [-5.452, 1.956, 6.611], [-11.035, 6.553, 6.611], [-18.266, 6.553, 6.611], [-23.848, 11.149, 6.611], [0.694, 4.938, 6.611], [-6.537, 4.938, 6.611], [-12.12, 9.535, 6.611], [-19.351, 9.535, 6.611], [-2.796, 2.285, 7.953], [-8.378, 6.882, 7.953], [-15.61, 6.882, 7.953], [-21.192, 11.478, 7.953], [-1.962, 4.61, 7.953], [-9.193, 4.61, 7.953], [-14.776, 9.206, 7.953], [-22.007, 9.206, 7.953], [-0.226, 2.675, 7.956], [-5.808, 7.272, 7.956], [-13.04, 7.272, 7.956], [-18.622, 11.868, 7.956], [-4.532, 4.22, 7.956], [-10.115, 8.817, 7.956], [-17.346, 8.817, 7.956], [-22.928, 13.413, 7.956], [-0.942, 0.338, 9.276], [-6.524, 4.935, 9.276], [-13.756, 4.935, 9.276], [-19.338, 9.532, 9.276], [-3.816, 6.557, 9.277], [-11.048, 6.557, 9.277], [-16.63, 11.154, 9.277], [-23.861, 11.154, 9.277], [-3.203, 1.149, 10.231], [-8.786, 5.746, 10.231], [-16.017, 5.746, 10.231], [-21.6, 10.343, 10.231], [-3.667, 3.909, 10.335], [-9.249, 8.506, 10.335], [-16.481, 8.506, 10.335], [-22.063, 13.103, 10.335], [-1.091, 2.986, 10.335], [-8.322, 2.986, 10.335], [-13.905, 7.582, 10.335], [-21.136, 7.582, 10.335], [0.412, 1.149, 11.35], [-5.17, 5.746, 11.35], [-12.402, 5.746, 11.35], [-17.984, 10.343, 11.35], [1.237, 3.448, 11.35], [-5.995, 3.448, 11.35], [-11.577, 8.044, 11.35], [-18.808, 8.044, 11.35], [-1.924, 0.698, 12.348], [-7.51, 5.287, 12.354], [-14.738, 5.294, 12.344], [-20.321, 9.886, 12.347], [-4.484, 1.616, 12.352], [-10.064, 6.203, 12.352], [-17.296, 6.213, 12.346], [-22.879, 10.803, 12.349], [-2.379, 3.461, 12.483], [-9.612, 3.443, 12.488], [-15.19, 8.059, 12.475], [-22.424, 8.046, 12.48], [-4.653, 4.27, 13.387], [-11.878, 4.259, 13.378], [-17.462, 8.87, 13.381], [-24.694, 8.864, 13.382], [-0.11, 2.643, 13.383], [-7.346, 2.636, 13.386], [-12.923, 7.237, 13.378], [-20.156, 7.235, 13.382], [-1.97, 4.607, 14.773], [-9.208, 4.581, 14.783], [-14.784, 9.206, 14.764], [-22.013, 9.184, 14.768], [-2.786, 2.329, 14.769], [-8.376, 6.904, 14.786], [-15.598, 6.93, 14.756], [-21.183, 11.504, 14.766], [-1.067, 0.403, 14.742], [-6.66, 4.98, 14.755], [-13.873, 4.995, 14.73], [-19.466, 9.576, 14.745], [-5.345, 1.932, 14.75], [-10.929, 6.502, 14.746], [-18.153, 6.541, 14.738], [-23.736, 11.114, 14.737], [-0.136, 2.656, 16.069], [-7.402, 2.656, 16.077], [-12.952, 7.268, 16.064], [-20.204, 7.246, 16.079], [-4.62, 4.267, 16.071], [-10.191, 8.827, 16.063], [-17.428, 8.881, 16.073], [-22.992, 13.448, 16.052], [-2.348, 3.526, 17.129], [-9.632, 3.435, 17.207], [-15.18, 8.116, 17.135], [-22.435, 8.014, 17.156], [-4.459, 1.662, 17.132], [-10.047, 6.202, 17.14], [-17.272, 6.249, 17.112], [-22.853, 10.76, 17.117], [-1.916, 0.725, 17.13], [-7.541, 5.301, 17.153], [-14.742, 5.339, 17.092], [-20.352, 9.895, 17.137], [1.309, 3.42, 18.033], [-6.029, 3.46, 18.086], [-11.593, 8.059, 18.109], [-18.834, 8.073, 18.04], [0.435, 1.138, 18.074], [-5.161, 5.754, 18.072], [-12.373, 5.724, 18.025], [-17.988, 10.366, 18.12], [-17.854, 14.039, 19.782], [-40.336, 18.682, 19.219], [-26.729, 16.414, 19.235], [-23.088, 13.084, 19.988], [-35.029, 20.052, 19.863], [-31.612, 16.266, 19.816], [-20.451, 13.639, 19.253], [-42.599, 18.358, 20.036], [-29.066, 16.102, 19.911], [-25.779, 12.365, 19.8], [-37.787, 19.146, 19.766], [-34.11, 15.92, 19.346], [-18.851, 11.833, 20.028], [-39.482, 20.923, 19.23], [-27.483, 14.099, 19.265], [-22.2, 15.379, 19.921], [-35.819, 17.719, 20.0], [-30.783, 18.611, 19.916], [-21.302, 11.327, 19.645], [-41.907, 20.704, 20.01], [-29.859, 13.813, 20.086], [-25.062, 14.712, 20.061], [-38.772, 16.93, 20.118], [-33.286, 18.227, 19.616], [-20.287, 11.844, 22.126], [-40.81, 21.776, 22.194], [-28.816, 14.923, 22.202], [-23.696, 15.719, 22.108], [-37.361, 17.986, 22.147], [-32.232, 18.795, 22.081], [-22.735, 11.533, 22.088], [-17.675, 12.278, 22.176], [-31.34, 14.612, 22.16], [-26.24, 15.328, 22.232], [-39.908, 17.614, 22.248], [-34.698, 18.426, 22.095], [-19.413, 14.113, 21.757], [-41.601, 19.484, 22.211], [-27.958, 17.197, 22.236], [-24.522, 13.408, 22.21], [-36.49, 20.246, 22.197], [-33.056, 16.495, 21.84], [-21.911, 13.839, 22.109], [-18.526, 9.985, 22.115], [-30.502, 16.903, 22.089], [-27.11, 13.046, 21.87], [-39.087, 19.913, 21.86], [-35.561, 16.138, 22.103], [-20.797, 14.677, 24.339], [-42.978, 20.04, 24.339], [-29.339, 17.741, 24.339], [-25.892, 13.91, 24.339], [-37.882, 20.806, 24.339], [-34.435, 16.975, 24.339], [-19.898, 10.463, 24.339], [-40.43, 20.423, 24.339], [-28.44, 13.528, 24.339], [-23.344, 14.294, 24.339], [-36.983, 16.592, 24.339], [-31.887, 17.358, 24.339], [-21.621, 12.378, 24.339], [-42.153, 22.338, 24.339], [-30.164, 15.443, 24.339], [-25.068, 16.209, 24.339], [-38.706, 18.507, 24.339], [-33.61, 19.274, 24.339], [-19.073, 12.761, 24.339], [-41.254, 18.124, 24.339], [-27.616, 15.826, 24.339], [-24.169, 11.995, 24.339], [-36.158, 18.89, 24.339], [-32.712, 15.06, 24.339], [-17.949, 13.655, 26.484], [-40.13, 19.018, 26.484], [-26.492, 16.72, 26.484], [-23.045, 12.889, 26.484], [-35.034, 19.784, 26.484], [-31.588, 15.954, 26.484], [-20.497, 13.272, 26.484], [-42.678, 18.635, 26.484], [-29.04, 16.337, 26.484], [-25.593, 12.506, 26.484], [-37.582, 19.401, 26.484], [-34.135, 15.57, 26.484], [-18.774, 11.357, 26.484], [-39.306, 21.316, 26.484], [-27.316, 14.421, 26.484], [-22.22, 15.187, 26.484], [-35.859, 17.486, 26.484], [-30.763, 18.252, 26.484], [-21.322, 10.974, 26.484], [-41.854, 20.933, 26.484], [-29.864, 14.038, 26.484], [-24.768, 14.804, 26.484], [-38.407, 17.103, 26.484], [-33.311, 17.869, 26.484]]}, "run_times": ["search of a film's placings with PET-MAD (224 atoms): 175 s on 16 vCPUs (Intel Xeon).", "r²SCAN+rVV10 relaxation of a slab (224 atoms): 675 s on 60 vCPUs (AMD EPYC).", "r²SCAN+rVV10 relaxation of a slab, 4 runs (96 to 128 atoms): 109 to 1,952 s each on 16 vCPUs (AMD EPYC)."]}